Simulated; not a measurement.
{"film": "amorphous Ga–Zn oxide (Ga:Zn = 1:5)", "defect": "one added H", "series": "Added H atoms in amorphous Ga–Zn oxide (Ga:Zn = 1:5), from site to site", "method": "Plane-wave PAW DFT in our DFT code, at the one k-point (¼, ¼, ¼) and at the film's own fixed lattice. r²SCAN found the structures, with the middle of a smooth cutoff at 330 eV in the searches and then at 540 eV. HSE06, DD-PBE0 and HISS are single points at those structures, at 510 eV. DD-PBE0 has 1/ε∞ = 0.288 of exact exchange, by the film's calculated ε∞, and HISS is a double range-separated hybrid. An even number of electrons was relaxed without spin, and then tested for a lower magnetic state in r²SCAN, but in the hybrids only at saddles with a narrow gap. \"HSE06, relaxed\" is no single point, but has each structure converged again in HSE06. At each charge DFT relaxed starting structures about the site, and for a full shell that stayed there a learned potential proposed more. The lowest form at the site was taken, which needn't be the lowest in the cell. Where hops were searched, it then settled, step by step, into any lower minimum that it reaches with its electrons kept, either over less than 0.2 eV or, if that minimum is no hop away, by a way no higher than its lowest hop. Values are for the settled form unless they say otherwise. H was searched throughout one sphere, of radius 3.5 Å about an O, so its forms lie at different places. At +1 it's a hydroxyl. At −1 it was searched as H⁻ on metal, and separately as a hydroxyl beside two electrons that metals trap within 4.2 Å of the H, and a level takes the lower of those in each method unless it says otherwise. That second search mostly began by drawing two metals together as the O between them made way. It had no learned potential, hops or settling, so how fast its form arises is unknown, and charge 0 wasn't started from it. A hop moves an O or H by over 1.5 Å to another site, or changes what an H is bonded to. It keeps any trapped electrons at every minimum and saddle on its way, and in r²SCAN has a barrier back of at least 0.15 eV. Its barrier is r²SCAN's highest saddle over the start, with no zero-point energy or correction for images. Where it has several, those within 0.1 eV of that one were tested too, and some lower ones, as where its prefactor is large. Its rate adds the waiting time over any of them that lengthens the wait by a quarter or more in some method. An untested one may still be the slowest. A rate is along that one way, and counts no time in any minimum but the start. A hop's end may fall further. A single hop may be undone, so these aren't the activation energies of diffusion. Climbing-image nudged elastic bands (NEBs) ran towards the likeliest neighbouring minima. A saddle was sought at each hump, and any that converged was relaxed down both sides, until saddles, or NEBs with no hump, joined the two ends, or a few rounds had run. The lowest hops found are given, with each sort of end in turn. Rates are from harmonic transition-state theory with quantum modes and no thermal expansion, times Skodje and Truhlar's tunnelling factor for a parabolic barrier. A prefactor is one saddle's rate divided by exp(−barrier/kT), so it includes the zero-point energy, which the barrier leaves out. Every method's rate has r²SCAN's prefactor, in which any other mode within 15 cm⁻¹ of zero counts as 15. The modes are the whole cell's, at the lower cutoff. Structures and charges are r²SCAN's. In, Ga and Zn count as bonded to O within 2.65, 2.35 and 2.5 Å, and to H within 2.45, 2.2 and 2.25. A bond to O is broken or made if it passes that by 0.15 Å on both sides. Coordinates are in Å from the O, the vacant site, the H or the middle of two H.", "film's_making": "The film is modelled by 7 cubic, periodic and stoichiometric cells of 150 atoms, with no surface and no hydrogen of their own. A learned potential cooled each from a melt, at 30 K/ps from 1,900 to 700 K, at no pressure. Most compositions were cooled more slowly, but those like this one then tend to crystallise. 1 more of this film's cells was dropped for beginning to crystallise. r²SCAN relaxed the cells to zero pressure, though a cube keeps a shear stress of about 1 GPa, and aged them: it put a vacancy (neutral, and +2) or a proton at each O, or a hydride beside each metal atom, relaxed, undid that and relaxed again, and kept any form that was over 0.04 eV lower with no O–O or metal–metal bond. A wider search can still find lower ones. A sputtered or ALD film isn't made so, and its structure may differ.", "known_errors": "At 34 sites r²SCAN's search was repeated with twice the effort and another seed. Of their 50 lowest barriers, 37 stayed within 0.05 eV. The rest moved by a median of 24%, and three several-fold, mostly as the defect began in another form. At the full cutoff and with opposite finite differences, 12 hops' r²SCAN prefactors moved by 0.08 of a decade (root mean square; 20%), but the harmonic approximation itself wasn't tested. Converged again in cells eight times as large, in r²SCAN at the lower cutoff, 61 barriers moved by 0.10 eV (root mean square; 12% of their mean), and most where the defect rearranges the film widely. Nine more had saddles whose filled level lay over r²SCAN's conduction edge or within 0.3 eV of it, and at least four of those ionised. Even with their electrons kept at the defect, the nine fell by 25% on average (17% in HSE06 at those structures), and two by over 75%. At the same structures, 31 r²SCAN barriers differed in VASP by 0.05 eV (root mean square; 6%). Against the RPA at the same structures, 36 barriers of defects with H were on average 12% lower in r²SCAN, and 7 to 8% in HSE06 and DD-PBE0, while HISS's scattered by 12%. For 24 of bare vacancies, the root mean square difference was 5% in HSE06 and DD-PBE0, 10% in r²SCAN and 14% in HISS. ", "lab_check": "We found no measurement of single hops in a film, or of H⁻'s, so only H⁺'s long-range diffusion was tested. For H⁺ in crystalline In₂O₃, HSE06's diffusivity at 450 °C was 6 times the measured one, within our bar of 30 times, but its activation energy was 44% (0.21 eV) too high, which misses our bar of 25%. In amorphous InGaZnO₄, HSE06's diffusivity (a geometric mean of eight cells) was off from four measured ones by a factor of 12 (from the logarithms' root mean square), within the bar of 30, being about 12 times too low at 100 °C and 19 times too high at 400. Its activation energy was 54% (0.44 eV) over the slope through those four, which misses the bar of 25%, and the other methods' were 46 to 68% over. The search was widened after the first comparison, in which HSE06 had a factor of 14 and 61%. The four are from one study, by way of a later paper's figure, of films rich in H whose ratio we took to be 1:1:1, and don't lie on one line: deuterium's slope up to 200 °C is 0.89 eV, and H's from 300 °C is 1.29. In crystalline ZnO, where we set no bar as measured slopes disagree, HSE06's diffusivity at 300 °C was about 85 times two measured ones, which traps may lower. Models of films' anneals and transistors' drift that were built on like calculations have missed their tests against measurements.", "cell": {"atoms": "Ga12 Zn60 O78", "side_Å": 12.24, "film's_density_g/cm³": 5.27}, "site": "cell 6, site 113, an O that was chosen at random, apart from its cell's others", "charges": [{"charge": "+1", "start": {"hydrogen_is": "a hydroxyl", "hydrogen": [{"nearest_O_Å": 0.991, "next_O_Å": 1.76, "between_those_O_Å": 2.72, "nearest_O's_metals": "Ga at 1.90 Å (4 O), Zn at 2.19 Å (4 O), Zn at 2.41 Å (4 O)", "Bader_charge_e": 0.62}]}, "search": "21 relaxations at neighbouring places, 63 NEBs and 70 saddles", "hops": [{"hop": "the proton moves to another O", "saddles_on_the_way": 3, "H_moves_Å": [2.43], "film's_change": {"furthest_move": "Zn by 1.41 Å", "move_over_0.5_Å": "8 Zn and 3 O", "bonds_broken": "8 Zn–O", "bonds_made": "6 Zn–O"}, "saddle": {"its_unstable_mode_moves_most": "H", "hydrogen": [{"nearest_O_Å": 1.224, "next_O_Å": 1.27, "between_those_O_Å": 2.48, "nearest_O's_metals": "Ga at 1.87 Å (4 O), Zn at 2.06 Å (4 O), Zn at 2.14 Å (4 O)", "Bader_charge_e": 0.61}], "atoms_within_3.5_Å_of_the_moving_H_xyz": "H 0.00 0.00 0.00; O 0.45 -0.66 0.93; O -0.47 0.51 -1.06; Ga 0.18 -2.19 -0.12; Zn 1.14 1.38 -1.52; O 1.04 -1.82 -1.66; Zn -0.49 0.14 2.67; Zn -2.29 1.31 -0.82; Zn -0.14 -0.73 -2.71; Zn 2.41 -0.89 1.49; O -1.63 -2.65 -0.19; O -3.11 -0.60 -0.78; O -0.22 2.06 2.55; O 2.94 0.53 -1.63; O -2.40 -0.49 2.38; O 1.82 2.93 -0.51", "imaginary_wavenumber_cm⁻¹": 1037}, "end": {"hydrogen_is": "a hydroxyl", "hydrogen": [{"nearest_O_Å": 0.985, "next_O_Å": 1.97, "between_those_O_Å": 2.93, "nearest_O's_metals": "Zn at 1.92 Å (4 O), Zn at 2.07 Å (5 O), Zn at 2.15 Å (4 O)", "Bader_charge_e": 0.59}]}, "end_over_the_start_eV": {"r²SCAN": 0.17, "HSE06": 0.09, "DD-PBE0": 0.07, "HISS": 0.03, "HSE06, relaxed": 0.1}, "barrier_eV": {"r²SCAN": 0.46, "HSE06": 0.42, "DD-PBE0": 0.43, "HISS": 0.47, "HSE06, relaxed": 0.43}, "barrier's_range_across_methods": {"eV": 0.05, "percent_of_their_mean": 12}, "repeats": [{"method": "r²SCAN in VASP 6.6.1, with its usual PAW potentials (In_d, Ga_d, Zn, O and H), at 600 eV and at the same k-point and structures. Where a filled level lies within 0.5 eV of the conduction edge, the lower of a singlet and a triplet is taken. A charged cell's PBEsol start warns of BRMIX, as it begins from neutral atoms.", "barrier_eV": 0.47}], "zero-point_change_eV": -0.1, "rates": {"100 °C": {"prefactor_THz": 50.0, "log10_of_the_rate_per_second": {"r²SCAN": 7.5, "HSE06": 8.0, "DD-PBE0": 7.9, "HISS": 7.3, "HSE06, relaxed": 7.9}, "range_in_decades": 0.7, "H's_rate_over_D's": 4.9}, "250 °C": {"prefactor_THz": 15.0, "log10_of_the_rate_per_second": {"r²SCAN": 8.7, "HSE06": 9.1, "DD-PBE0": 9.1, "HISS": 8.6, "HSE06, relaxed": 9.0}, "range_in_decades": 0.5, "H's_rate_over_D's": 3.0}, "400 °C": {"prefactor_THz": 7.9, "log10_of_the_rate_per_second": {"r²SCAN": 9.5, "HSE06": 9.8, "DD-PBE0": 9.7, "HISS": 9.4, "HSE06, relaxed": 9.7}, "range_in_decades": 0.4, "H's_rate_over_D's": 2.4}}}, {"hop": "the proton moves to another O", "saddles_on_the_way": 1, "at_the_highest": "a rearrangement on the way", "H_moves_Å": [1.48], "film's_change": {"furthest_move": "Zn by 1.35 Å", "move_over_0.5_Å": "3 Zn", "bonds_broken": "2 Zn–O", "bonds_made": "2 Zn–O"}, "saddle": {"its_unstable_mode_moves_most": "Zn", "hydrogen": [{"nearest_O_Å": 0.993, "next_O_Å": 1.77, "between_those_O_Å": 2.63, "nearest_O's_metals": "Ga at 1.92 Å (4 O), Zn at 1.94 Å (3 O), Zn at 2.15 Å (4 O)", "Bader_charge_e": 0.63}], "atoms_within_3.5_Å_of_the_moving_H_xyz": "H 0.00 0.00 0.00; O 0.98 0.14 0.12; O -1.18 -1.16 -0.63; Zn 1.24 -1.76 0.45; Ga 1.31 1.46 1.47; Zn -0.86 0.00 -2.32; Zn 1.53 0.96 -1.79; Zn -2.28 -0.59 1.11; O -2.10 1.31 1.11; O -0.14 2.02 -2.15; O 0.44 0.89 2.96; Zn -0.56 3.11 -0.61; O 0.51 3.01 1.02; O 1.01 -0.34 -3.08; Ga -1.53 -2.74 -1.54", "imaginary_wavenumber_cm⁻¹": 87}, "end": {"hydrogen_is": "a hydroxyl", "hydrogen": [{"nearest_O_Å": 0.985, "next_O_Å": 2.17, "between_those_O_Å": 3.11, "nearest_O's_metals": "Ga at 1.92 Å (4 O), Zn at 2.04 Å (4 O), Zn at 2.12 Å (4 O)", "Bader_charge_e": 0.6}]}, "end_over_the_start_eV": {"r²SCAN": 0.24, "HSE06": 0.23, "DD-PBE0": 0.23, "HISS": 0.27, "HSE06, relaxed": 0.24}, "barrier_eV": {"r²SCAN": 0.59, "HSE06": 0.59, "DD-PBE0": 0.6, "HISS": 0.64, "HSE06, relaxed": 0.6}, "barrier's_range_across_methods": {"eV": 0.06, "percent_of_their_mean": 9}, "zero-point_change_eV": -0.02, "rates": {"100 °C": {"prefactor_THz": 5.2, "log10_of_the_rate_per_second": {"r²SCAN": 4.8, "HSE06": 4.8, "DD-PBE0": 4.6, "HISS": 4.1, "HSE06, relaxed": 4.7}, "range_in_decades": 0.7, "H's_rate_over_D's": 1.0}, "250 °C": {"prefactor_THz": 5.0, "log10_of_the_rate_per_second": {"r²SCAN": 7.1, "HSE06": 7.0, "DD-PBE0": 6.9, "HISS": 6.5, "HSE06, relaxed": 6.9}, "range_in_decades": 0.5, "H's_rate_over_D's": 1.0}, "400 °C": {"prefactor_THz": 4.9, "log10_of_the_rate_per_second": {"r²SCAN": 8.3, "HSE06": 8.3, "DD-PBE0": 8.2, "HISS": 7.9, "HSE06, relaxed": 8.2}, "range_in_decades": 0.4, "H's_rate_over_D's": 1.0}}}, {"hop": "the proton moves to another O", "saddles_on_the_way": 4, "at_the_highest": "a rearrangement on the way", "H_moves_Å": [2.07], "film's_change": {"furthest_move": "Zn by 1.90 Å", "move_over_0.5_Å": "4 Zn and 4 O", "bonds_broken": "8 Zn–O", "bonds_made": "5 Zn–O"}, "saddle": {"its_unstable_mode_moves_most": "Zn", "hydrogen": [{"nearest_O_Å": 1.004, "next_O_Å": 1.68, "between_those_O_Å": 2.61, "nearest_O's_metals": "Ga at 1.87 Å (4 O), Zn at 2.00 Å (3 O)", "Bader_charge_e": 0.62}], "atoms_within_3.5_Å_of_the_moving_H_xyz": "H 0.00 0.00 0.00; O -0.31 0.44 -0.85; O 1.20 -0.44 1.09; Zn 1.64 0.74 -1.19; Ga -0.91 -0.76 -2.15; O -1.19 0.60 2.23; Ga -0.07 -0.87 2.49; Zn -1.80 1.81 0.92; Zn 0.46 -2.82 0.02; O -0.75 -2.38 1.45; O -0.41 -2.50 -1.76; Zn 1.79 1.10 2.32; O 2.10 2.43 -0.52; Zn 2.90 -1.31 0.74; O 3.08 -0.52 -1.21", "imaginary_wavenumber_cm⁻¹": 102}, "end": {"hydrogen_is": "a hydroxyl", "hydrogen": [{"nearest_O_Å": 0.996, "next_O_Å": 1.7, "between_those_O_Å": 2.69, "nearest_O's_metals": "Zn at 2.00 Å (4 O), Ga at 2.03 Å (5 O), Zn at 2.13 Å (4 O)", "Bader_charge_e": 0.61}]}, "end_over_the_start_eV": {"r²SCAN": 0.32, "HSE06": 0.27, "DD-PBE0": 0.25, "HISS": 0.19, "HSE06, relaxed": 0.27}, "barrier_eV": {"r²SCAN": 0.63, "HSE06": 0.58, "DD-PBE0": 0.55, "HISS": 0.5, "HSE06, relaxed": 0.59}, "barrier's_range_across_methods": {"eV": 0.13, "percent_of_their_mean": 23}, "zero-point_change_eV": 0.02, "rates": {"100 °C": {"prefactor_THz": 3.1, "log10_of_the_rate_per_second": {"r²SCAN": 3.9, "HSE06": 4.6, "DD-PBE0": 5.0, "HISS": 5.7, "HSE06, relaxed": 4.5}, "range_in_decades": 1.8, "H's_rate_over_D's": 1.1}, "250 °C": {"prefactor_THz": 3.5, "log10_of_the_rate_per_second": {"r²SCAN": 6.4, "HSE06": 6.9, "DD-PBE0": 7.2, "HISS": 7.7, "HSE06, relaxed": 6.9}, "range_in_decades": 1.3, "H's_rate_over_D's": 1.1}, "400 °C": {"prefactor_THz": 3.6, "log10_of_the_rate_per_second": {"r²SCAN": 7.8, "HSE06": 8.2, "DD-PBE0": 8.4, "HISS": 8.8, "HSE06, relaxed": 8.1}, "range_in_decades": 1.0, "H's_rate_over_D's": 1.1}}}]}, {"charge": "−1", "start": {"hydrogen_is": "H on metal", "hydrogen": [{"nearest_O_Å": 2.677, "its_metals": "Zn at 1.56 Å (3 O)", "Bader_charge_e": -0.4}]}, "search": "22 relaxations at neighbouring places, 19 NEBs and 21 saddles", "ionising": "It can give electrons to the conduction band, as it becomes a hydroxyl. In r²SCAN the lowest such way found has its top 1.40 eV over the start. That is only an upper bound, and has no rate, since the band lies well over its true edge at this k-point.", "hops": [{"hop": "H moves among the metals", "saddles_on_the_way": 2, "H_moves_Å": [3.76], "film's_change": {"furthest_move": "O by 1.32 Å", "move_over_0.5_Å": "1 O and 2 Zn", "bonds_broken": "1 Zn–O", "bonds_made": "3 Zn–O"}, "saddle": {"its_unstable_mode_moves_most": "H", "hydrogen": [{"nearest_O_Å": 2.322, "its_metals": "Ga at 1.65 Å (4 O), Zn at 1.89 Å (4 O)", "Bader_charge_e": -0.45}], "atoms_within_3.5_Å_of_the_moving_H_xyz": "H 0.00 0.00 0.00; Ga -0.35 0.39 -1.56; Zn 0.89 -1.66 0.16; O -0.11 -1.35 1.88; O 0.06 2.20 -0.84; O 0.15 -1.53 -1.82; Zn 1.88 1.69 -0.14; O 1.92 0.78 1.60; Ga 0.49 0.23 2.80; O -2.19 -0.04 -1.85; Zn -2.11 -1.46 1.53; Zn -1.00 2.70 0.87; O -0.64 1.69 2.52; Zn -1.77 -1.97 -1.68; O 0.40 0.84 -3.20; O 2.85 -1.89 0.24", "imaginary_wavenumber_cm⁻¹": 120}, "end": {"hydrogen_is": "H on metal", "hydrogen": [{"nearest_O_Å": 2.376, "its_metals": "Zn at 1.63 Å (4 O), Ga at 1.90 Å (4 O)", "Bader_charge_e": -0.46}]}, "end_over_the_start_eV": {"r²SCAN": 0.61, "HSE06": 0.62, "DD-PBE0": 0.62, "HISS": 0.62, "HSE06, relaxed": 0.61}, "barrier_eV": {"r²SCAN": 0.76, "HSE06": 0.76, "DD-PBE0": 0.78, "HISS": 0.86, "HSE06, relaxed": 0.76}, "barrier's_range_across_methods": {"eV": 0.1, "percent_of_their_mean": 13}, "repeats": [{"method": "r²SCAN in VASP 6.6.1, with its usual PAW potentials (In_d, Ga_d, Zn, O and H), at 600 eV and at the same k-point and structures. Where a filled level lies within 0.5 eV of the conduction edge, the lower of a singlet and a triplet is taken. A charged cell's PBEsol start warns of BRMIX, as it begins from neutral atoms.", "barrier_eV": 0.74}], "zero-point_change_eV": -0.01, "rates": {"100 °C": {"prefactor_THz": 6.1, "log10_of_the_rate_per_second": {"r²SCAN": 2.5, "HSE06": 2.5, "DD-PBE0": 2.3, "HISS": 1.2, "HSE06, relaxed": 2.5}, "range_in_decades": 1.4, "H's_rate_over_D's": 1.0}, "250 °C": {"prefactor_THz": 6.3, "log10_of_the_rate_per_second": {"r²SCAN": 5.5, "HSE06": 5.5, "DD-PBE0": 5.3, "HISS": 4.5, "HSE06, relaxed": 5.4}, "range_in_decades": 1.0, "H's_rate_over_D's": 1.0}, "400 °C": {"prefactor_THz": 6.4, "log10_of_the_rate_per_second": {"r²SCAN": 7.1, "HSE06": 7.1, "DD-PBE0": 7.0, "HISS": 6.4, "HSE06, relaxed": 7.1}, "range_in_decades": 0.8, "H's_rate_over_D's": 1.1}}}, {"hop": "from H on metal to a hydroxyl", "saddles_on_the_way": 1, "H_moves_Å": [1.57], "film's_change": {"furthest_move": "O by 0.37 Å"}, "saddle": {"its_unstable_mode_moves_most": "H", "hydrogen": [{"nearest_O_Å": 1.344, "next_O_Å": 2.74, "between_those_O_Å": 3.04, "nearest_O's_metals": "Ga at 1.96 Å (5 O), Zn at 2.04 Å (4 O), Zn at 2.04 Å (4 O)", "its_metals": "Zn at 1.83 Å (3 O)", "Bader_charge_e": 0.08}], "atoms_within_3.5_Å_of_the_moving_H_xyz": "H 0.00 0.00 0.00; O 0.67 1.04 0.51; Zn -0.93 -1.54 -0.37; Ga 2.07 -0.21 1.07; Zn -2.31 0.81 0.44; Zn 0.24 2.31 -1.03; O -1.72 1.76 -1.22; O 0.74 -0.76 2.54; Zn 0.18 1.24 2.48; O -2.78 -1.06 0.30; O 2.28 -1.99 0.49; Zn 0.74 -2.61 1.71; O -1.74 1.37 2.34; O 3.29 0.50 -0.28; O -1.09 -2.96 1.17; O 1.37 1.66 -2.69", "imaginary_wavenumber_cm⁻¹": 1335}, "end": {"hydrogen_is": "a hydroxyl", "hydrogen": [{"nearest_O_Å": 0.987, "next_O_Å": 2.6, "between_those_O_Å": 2.7, "nearest_O's_metals": "Ga at 2.06 Å (5 O), Zn at 2.11 Å (4 O), Zn at 2.15 Å (4 O)", "Bader_charge_e": 0.49}], "trapped_electrons": {"of_the_highest_filled_level": "Zn with 3 O has 15% (and gains 0.48 e)"}}, "end_over_the_start_eV": {"r²SCAN": 0.6, "HSE06": 0.73, "DD-PBE0": 0.88, "HISS": 1.17, "HSE06, relaxed": 0.7}, "barrier_eV": {"r²SCAN": 1.02, "HSE06": 1.13, "DD-PBE0": 1.22, "HISS": 1.44, "HSE06, relaxed": 1.13}, "barrier's_range_across_methods": {"eV": 0.42, "percent_of_their_mean": 35}, "zero-point_change_eV": -0.08, "rates": {"100 °C": {"prefactor_THz": 350.0, "log10_of_the_rate_per_second": {"HSE06": -0.8, "DD-PBE0": -1.9, "HISS": -4.9, "HSE06, relaxed": -0.8}, "range_in_decades": 4.2, "H's_rate_over_D's": 4.2}, "250 °C": {"prefactor_THz": 96.0, "log10_of_the_rate_per_second": {"HSE06": 3.1, "DD-PBE0": 2.3, "HISS": 0.1, "HSE06, relaxed": 3.1}, "range_in_decades": 3.0, "H's_rate_over_D's": 2.3}, "400 °C": {"prefactor_THz": 59.0, "log10_of_the_rate_per_second": {"HSE06": 5.3, "DD-PBE0": 4.7, "HISS": 3.0, "HSE06, relaxed": 5.3}, "range_in_decades": 2.3, "H's_rate_over_D's": 1.9}}, "notes": ["At the saddle, in r²SCAN, the highest filled level lies over the conduction edge or within 0.3 eV of it, so in a larger cell the band may take its electrons.", "At the end, in r²SCAN, HSE06, HISS and relaxed HSE06, the highest filled level lies over the conduction edge or within 0.3 eV of it, so in a larger cell the band may take its electrons."]}]}], "note_on_the_runs": "A run of rough relaxations has up to four, with the time of all and the steps of the longest.", "run_times": ["rough r²SCAN relaxations of a search, in our DFT code, 12 runs (151 atoms): 127 to 1,585 s each on 4 vCPUs (AMD EPYC, Intel Xeon).", "rough r²SCAN bands, with their saddles and descents, in our DFT code, 33 runs (151 atoms): 71 to 3,223 s each on 8 vCPUs (AMD EPYC, Intel Xeon).", "rough r²SCAN bands, with their saddles and descents, in our DFT code, 49 runs (151 atoms): 170 to 3,851 s each on 4 vCPUs (AMD EPYC, Intel Xeon).", "r²SCAN saddle search and single point, in our DFT code, 6 runs (151 atoms): 325 to 651 s each on 8 vCPUs (Intel Xeon).", "single points in HSE06, DD-PBE0, HISS, with the search for lower states, in our DFT code, 10 runs (151 atoms): 36 to 99 s each on one H100.", "HSE06 saddle search and single point, in our DFT code, 5 runs (151 atoms): 25 to 38 s each on one H100.", "r²SCAN relaxation and single point, in our DFT code, 5 runs (151 atoms): 282 to 645 s each on 8 vCPUs (Intel Xeon).", "HSE06 relaxation and single point, in our DFT code, 5 runs (151 atoms): 22 to 31 s each on one H100.", "the whole cell's rough r²SCAN force constants, by finite differences, in our DFT code, 8 runs (151 atoms): 141 to 196 s each on one H100.", "single points in r²SCAN, HSE06, DD-PBE0, HISS, with the search for lower states, in our DFT code, 2 runs (151 atoms): 56 to 63 s each on one H100."]}